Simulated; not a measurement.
{"formula": "BaPt2S3", "space_group": "P4_12_12", "property": "point defect", "of": {"defect": "interstitial S"}, "method": {"name": "r²SCAN supercell at one k-point, searched from several starting structures in PBEsol, corrected for its size, and set against HSE06's band edges", "program": "VASP 6.6.1, with our DFT code for the band edges and the permittivity, and pydefect 0.10.1 for the correction"}, "notes": ["Charges from +2 to −2 were calculated, in a supercell of 48 atoms whose images lie 9.6 Å apart. There, at one mean-value k-point, away from Γ, VASP relaxed 18 defect structures with PBEsol, and then, with r²SCAN, the best at each charge that the defect held. A relaxation stops, often at its first step in the second functional, once it is predicted to gain under 4 meV more in the first or 8 meV in the second, and that gain is counted. One that runs out of steps may have up to 50 meV left. The size correction (after Kumagai and Oba) uses a static permittivity of 13.5 to 17.0 by axis.", "Each charge's spin was chosen at a k-point that splits degenerate levels, and in PBEsol unless another came close there, so a higher one may be the true one. Only its likeliest places were calculated, so a lower one may have been missed. Only the nearest neighbours are listed, so longer bonds may be left out.", "The remaining notes are on the crystal's structure and ground state.", "The gap in r²SCAN is typically 20 to 30% too narrow, by our tests."], "caution": "Some of these results are doubtful; see the notes after them.", "structure": {"cell": {"a": 6.815, "c": 12.387}, "sites": [["Ba", "4a", 0.1768, 0.1768, 0], ["Pt", "8b", 0.0062, 0.25, 0.3749], ["S", "4a", 0.7444, 0.7444, 0], ["S", "8b", 0.165, 0.256, 0.7461]], "relaxed_in": "r²SCAN", "starting_structure": "a measured one from the Crystallography Open Database"}, "values": {"host_band_gap_eV": 2.07, "stable_charges": [0], "further_charges_may_be_stable": true, "transition_levels": [], "formation_energy_with_fermi_level_at_valence_band_top_eV": {"0": 1.25, "-1": 3.56, "-2": 5.48}, "formation_energy_with_fermi_level_in_mid_gap_eV": 1.25, "growth_for_these_energies": {"favours_the_defect": "most", "chemical_potentials_from_elements_at_0_K_eV": {"S": -0.27}, "in_equilibrium_with": ["solid BaPt₂S₄ (structure by analogy)"]}, "opposite_growth": {"chemical_potentials_from_elements_at_0_K_eV": {"S": -1.09}, "in_equilibrium_with": ["elemental Pt", "solid BaS from the Materials Project"], "adds_to_formation_energy_eV": 0.82}}, "ground_state": {"method": "r²SCAN", "program": "our DFT code", "energy_above_hull_meV_per_atom": 0, "magnetic_order": "none"}, "notes_on_the_results": {"notes": ["Aligned by the mean electrostatic potential, HSE06's valence-band top lies 0.52 eV below r²SCAN's, and its conduction-band bottom 0.34 eV above r²SCAN's, whose gap is 1.21 eV with the supercell's settings. These values leave out spin–orbit coupling, which narrows the ground state's gap by 0.02 eV. Unless it is said below, a deep level stays put while those edges move, so its depth changes by that edge's shift.", "No negative state was found to be stable in the gap (though the crossing (0/−2) lies only 0.04 eV inside the conduction band). It isn't clear whether one of its orbitals shifts with a band edge from r²SCAN to HSE06, which leaves its donor level (between 1.72 and 2.07 eV below the conduction-band bottom) unsettled.", "At a charge of 0, it has 1 S at 2.08 Å. At a charge of +1, with one unpaired electron, it has 1 S at 2.08 Å.", "At a charge of −2 it or the atoms near it can rearrange, but the best such structure that was found misses being stable by 0.08 eV where it comes nearest: it has 2 Pt at 2.74 Å, 3 Ba at 2.76 to 3.46 Å and 2 S at 3.10 to 3.15 Å, and one S atom has moved 1.0 Å away from it.", "From its element at 0 K, whatever else that would form, it costs 0.27 eV less.", "At a charge of +1 the defect can capture an electron from the conduction-band bottom, which frees 1.72 eV. Its luminescence isn't settled, since its level (+1/0) turns on whether one of its orbitals moves with a band edge, which is in doubt, so these numbers are only for information. The atoms then move, by 1.0 amu^½ Å in mass-weighted distance, and give 0.15 eV to phonons, so the emission peaks at 1.57 eV. Of that relaxation, 0.10 eV is the correction for the cell's size, mostly for the ions' polarisation beyond it. The motion and its forces are only those within the cell. They relax too little within the cell for the phonons' energy to be told from noise, but by a classical estimate the band is 0.20 eV wide at half its height at 300 K. As it came, that energy is 35 meV, for a Huang–Rhys factor of 4.2, which is only for information. The two states' parabolas cross 4.3 eV up, which is the classical barrier to capture without light. Any error in HSE06's gap passes into these energies.", "At a charge of +2 at least one starting structure didn't settle, or rearranged the whole cell, and is left out. This method has missed carriers that trap themselves on low-spin Co in its oxides, so it may miss one on Pt here, and a level near a band edge may in truth be deeper. Not every starting structure settled in the search for a distortion that traps a hole at a charge of −2, so a lower state at a charge of −1 may have been missed.", "The energy at a charge of +1 turns on whether one of its orbitals shifts with a band edge from r²SCAN to HSE06, so neither that nor its levels are settled. Whether a charge more positive than 0 is stable isn't known, since that turns on an energy that this method can't give.", "These numbers aren't settled, and are only for information. With the Fermi level at the valence-band top, the formation energy came out at 1.75 eV at a charge of +2 and 0.90 eV at +1. Counted from the valence-band top, the runs put the level (+1/0) at 0.35 eV.", "Another form of this crystal is 4 meV per atom lower, so this one may be unstable to a distortion that this supercell can't hold."], "on_the_method": {"known_error": "This sort of defect wasn't checked systematically, but donors' levels deeper than 0.1 eV were 0.4 eV from measured ones on average, and anion vacancies' 0.6 eV; formation energies were 0.5 eV off for Schottky and Frenkel pairs, nearly all in halides, and a like calculation of neutral oxygen vacancies was 0.8 eV off."}}, "run_times": {"this_property": ["Our DFT code, r²SCAN single point (24 atoms, 16 k-points): 16 s on 4 vCPUs (AMD EPYC).", "Our DFT code, HSE06 single point with band energies (24 atoms, 32 k-points, bands at 3 k-points): 3.0 min on 32 vCPUs (AMD EPYC).", "Our DFT code, r²SCAN single point with band energies (24 atoms, 75 k-points, bands at 4 k-points): 16 s on 16 vCPUs (AMD EPYC).", "Our DFT code, r²SCAN DFPT Γ-point phonons, permittivity and Born charges with their ground state (24 atoms, 36 k-points, further k-points of its own for the field's response): 3.7 min on 16 vCPUs (AMD EPYC).", "pydefect, finite-size charge corrections, 28 runs: 2 to 5 s each on 4 vCPUs, summing to 93 s.", "Its runs, timed or not, include those on the perfect crystal, and any on an element, but not those behind its hull of competing phases."]}}